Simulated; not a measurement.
{"formula": "LuFeO3", "space_group": "Pnma", "property": "relaxed structure and ground state", "method": {"name": "vdW-DF3-opt2", "program": "VASP 6.6.1", "in_general": "The crystal is relaxed with density functional theory in VASP, a plane-wave PAW code, using vdW-DF3-opt2, a nonlocal van der Waals functional, with spin. DFT starts from a learned potential's guess (PET-MAD or PET-OMat) where that lies near the starting structure, and from the starting structure too where the guess goes far. A few collinear magnetic orders are tried wherever a moment survives, and the relaxation keeps the starting symmetry unless such an order lowers it. All this is at 0 K, for perfectly ordered crystals, without zero-point energy, spin–orbit coupling or a Hubbard U. VASP gives the energies, forces and stresses, and our own optimiser moves the atoms and the cell, with the stress corrected for the finite cutoff.", "caveats": ["This functional's exchange is a GGA's, which makes a magnetic insulator's gap far too narrow, or closes it. In our test rev-vdW-DF2 gave NiCl₂ 1.0 eV, where HSE06 gave 4.2."]}, "notes": ["This functional's exchange is a GGA's, which makes a magnetic insulator's gap far too narrow, or closes it. In our test rev-vdW-DF2 gave NiCl₂ 1.0 eV, where HSE06 gave 4.2."], "structure": {"cell": {"a": 5.588, "b": 7.522, "c": 5.168}, "sites": [["Lu", "4c", 0.077, 0.25, 0.4764], ["Fe", "4a", 0, 0, 0], ["O", "4c", 0.4543, 0.25, 0.6235], ["O", "8d", 0.1912, 0.562, 0.6881]], "relaxed_in": "vdW-DF3-opt2", "starting_structure": "a measured one from the Crystallography Open Database", "before_relaxation": {"space_group": "Pnma", "cell": {"a": 5.547, "b": 7.565, "c": 5.213}, "sites": [["Lu", "4c", 0.0715, 0.25, 0.48], ["Fe", "4a", 0, 0, 0], ["O", "4c", 0.4539, 0.25, 0.6199], ["O", "8d", 0.1929, 0.5621, 0.6893]]}}, "values": {"volume_Å3_per_atom": 10.86, "density_g_per_cm3": 8.52, "formation_energy_eV_per_atom": -2.588, "band_gap_eV": 0.45, "least_direct_gap_eV": 0.45, "magnetic_order": "antiferromagnetic", "net_spin_moment_μB_per_formula_unit": 0.0, "largest_atomic_spin_moment_μB": 3.47}, "measured": ["Measured at an unlisted temperature: a = 5.547 Å, b = 7.565 Å and c = 5.213 Å (Marezio et al., Acta Crystallographica B 26, 2008, 1970; COD 2107090). The relaxed volume is 0.7% smaller. In the measured cell, the relaxed fractional coordinates put every atom within 0.04 Å of its measured place."], "notes_on_the_results": {"notes": ["Relaxed LuFeO₃: space group Pnma, 20 atoms in the primitive cell, 10.86 Å³ per atom, 8.52 g/cm³", "Neighbours: Lu has 8 O at 2.18 to 2.67 Å [1 more O at 3.18 Å]. Fe has 6 O (2 at 1.99, 2 at 2.00 and 2 at 2.03 Å) [FeO₆ octahedron]. O1 has 2 Fe at 2.00 Å and 2 Lu at 2.18 and 2.24 Å. O2 has 2 Fe at 1.99 and 2.03 Å and 3 Lu (1 at 2.23, 1 at 2.43 and 1 at 2.67 Å). The shortest Lu–Fe distance is 3.02 Å, Lu–Lu 3.64 Å and Fe–Fe 3.76 Å.", "Formation energy: −2.588 eV per atom, from hcp Lu (space group P6_3/mmc), ferromagnetic bcc Fe (space group Im-3m) and O₂ molecules.", "Magnetism: antiferromagnetic, with no net moment. Spins are opposed in all of the Fe–Fe pairs at 3.76 Å and in all at 3.81 Å. The spins form alternating (110) layers, 2.2 Å apart. The pairs that O bridges at over 140° are Fe–O–Fe at 3.81 Å (142°), all opposed. The moments within atomic spheres, whose radii are about 0.4 of each atom's shortest bond and so grow with it, are Fe ±3.47 μB.", "This is the lowest state found from 30 collinear starts. On one structure close to the final one, rougher runs with fewer k-points give the states these energies in meV per Fe, by the share of Fe–Fe pairs that are opposed: this order (all at 3.76 Å and all at 3.81 Å), −197; none at 3.76 Å and all at 3.81 Å, −112; half at 3.76 Å and half at 3.81 Å, −53; none at 3.76 Å and half at 3.81 Å, −42; parallel, 0. With each relaxed and with the full k-points, this state lies 124 meV per Fe below parallel spins. The list leaves out further states, from −35 up. In the list, the states at −112, −53, −42 and 0 are metals.", "Band gap (vdW-DF3-opt2): 0.45 eV, direct, at the zone-boundary point k = (0, 0.5, 0.5). Here k is in the reciprocal axes of the conventional cell."]}, "run_times": {"this_calculation": ["VASP, vdW-DF3-opt2 single point, 41 runs: from 90 s (20 atoms, 72 k-points, light settings) to 2.4 h (40 atoms, 36 k-points, spin-polarised, light settings) on 32 vCPUs, summing to 7.2 h.", "The learned potential PET-OMat, finite-difference Hessian to precondition DFT's relaxation, 8 runs: from 9 s (20 atoms) to 23 s (40 atoms) on 4 vCPUs (AMD EPYC), summing to 2.1 min.", "VASP, vdW-DF3-opt2 relaxation, 8 runs (spin-polarised): from 14 min (20 atoms, 54 k-points, 5 steps) to 2.9 h (40 atoms, 48 k-points, 11 steps) on 32 vCPUs, summing to 11 h.", "VASP, vdW-DF3-opt2 single point with band energies (20 atoms, 96 k-points, bands at 232 k-points, spin-polarised): 30 min on 32 vCPUs (AMD EPYC).", "Together these used 615 vCPU-hours."]}}